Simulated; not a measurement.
{"material": "amorphous La₀.₈Al₀.₂O₁.₂₉N₀.₁₄ on 4H-SiC", "family": "amorphous insulators on GaN and silicon carbide", "design": {"channel": "4H-SiC", "host": "La", "guest": "Al", "share": 0.2, "nitrogen": 0.1}, "what": "one periodic stack of amorphous La₀.₈Al₀.₂O₁.₂₉N₀.₁₄ and 4H-SiC(0001), with two interfaces", "formula": "Al7La29C120H24N6O57Si120", "method": "Quenched from the melt with the learned potential PET-MAD, and partly relaxed in r²SCAN with the channel's inner planes held. The barriers use this stack's line-up, HSE06 edges for the channel, and dielectric-dependent PBE0 edges for the vibrating glass. The channel is two mirrored halves, whose backs are capped with hydrogen and face each other across a gap.", "check_against_measurements": {"summary": "Barriers for holes were compared with 18 photoemission values from three groups, mostly of simple oxides on GaN. A change of insulator within one group's values was 0.63 eV off, against 1.03 eV for predicting no change, but among the metal oxides alone it was hardly better than predicting no change. Barriers for electrons failed the same check (1.6 eV off, no better than no change), and oxynitrides, the interface's own dipole and the other properties are unchecked.", "properties": {"barrier for holes": {"bar": "missed, with an error in a change of 0.63 eV, where 0.5 was allowed and predicting no change gives 1.03", "least_change_taken_as_resolved": "0.65 eV"}}, "failed": {"barrier for electrons": "an error in a change of 1.63 eV, against a bar of 0.50 and 1.60 for predicting no change"}}, "known_limit": "Against 12 measured cases on GaN and SiC, ten of this method's conduction edges were within about 0.8 eV, as often high as low. MgO's was about 3 eV too low, and that of an oxide of Al and Ti 1.5 eV too high. So a change in the barrier for electrons between insulators was no better than predicting none.", "caveats": ["By our own rule, a cell is partly crystallised if its cations' strongest Bragg peak is over half a perfect crystal's. Glassy ones have 0.15 to 0.4 of it, and some lie between.", "The hybrid's gaps of these glasses can miss those of real films by about 2 eV either way. Silica's is 9.9 eV against a measured 8.9 (Afanas'ev and Stesmans, 2000), and MgO's barriers on GaN are 2.3 eV for holes and 0.1 for electrons, against a measured 1.2 and 2.8 (Supardan and colleagues, 2019)."], "quench_ps": 13.8, "partly_crystallised": false, "strongest_bragg_peak_of_the_cations": 0.403, "barriers_ev": {"electrons": 0.647, "holes": 0.386}, "r2scan_gap_at_one_k_point_ev": 1.025, "largest_force_left_ev_angstrom": 0.175, "structure_from_learned_potential": {"lattice_angstrom": [[9.228, 5.328, 0.0], [-9.228, 5.328, 0.0], [0.0, 0.0, 45.877]], "sites_fractional": [["Si", 0.0002, 0.5039, 0.601], ["Si", 0.1672, 0.8325, 0.5949], ["Si", 0.0024, 0.001, 0.5971], ["Si", 0.1679, 0.3332, 0.5976], ["Si", 0.3284, 0.6631, 0.5973], ["Si", 0.3344, 0.1663, 0.5977], ["Si", 0.498, 0.4988, 0.5972], ["Si", 0.6597, 0.8304, 0.598], ["Si", 0.5002, 0.0021, 0.5967], ["Si", 0.6679, 0.3352, 0.5971], ["Si", 0.8289, 0.6663, 0.5983], ["Si", 0.8335, 0.164, 0.5983], ["C", 0.164, 0.665, 0.583], ["C", 0.3337, 0.0008, 0.583], ["C", 0.1675, 0.167, 0.5836], ["C", 0.3321, 0.4976, 0.583], ["C", 0.4966, 0.8338, 0.5836], ["C", 0.5005, 0.3333, 0.5836], ["C", 0.6635, 0.666, 0.5838], ["C", 0.8324, 0.9968, 0.5843], ["C", 0.6685, 0.1678, 0.5837], ["C", 0.8332, 0.5017, 0.5844], ["C", 0.998, 0.8326, 0.584], ["C", 0.0006, 0.3342, 0.5854], ["Si", 0.1659, 0.6662, 0.5424], ["Si", 0.3333, 0.9998, 0.5421], ["Si", 0.1669, 0.1671, 0.5425], ["Si", 0.3329, 0.4993, 0.5423], ["Si", 0.4994, 0.8334, 0.5426], ["Si", 0.5002, 0.3335, 0.5425], ["Si", 0.666, 0.6664, 0.5427], ["Si", 0.8331, 0.9994, 0.5429], ["Si", 0.6673, 0.1671, 0.5426], ["Si", 0.8335, 0.5003, 0.5431], ["Si", 0.9996, 0.8329, 0.5424], ["Si", 0.0003, 0.334, 0.5434], ["C", 0.1667, 0.5, 0.5289], ["C", 0.3333, 0.8333, 0.5289], ["C", 0.1667, 1.0, 0.5289], ["C", 0.3333, 0.3333, 0.5289], ["C", 0.5, 0.6667, 0.5289], ["C", 0.5, 0.1667, 0.5289], ["C", 0.6667, 0.5, 0.5289], ["C", 0.8333, 0.8333, 0.5289], ["C", 0.6667, 1.0, 0.5289], ["C", 0.8333, 0.3333, 0.5289], ["C", 0.0, 0.6667, 0.5289], ["C", 0.0, 0.1667, 0.5289], ["Si", 0.1667, 0.5, 0.4876], ["Si", 0.3333, 0.8333, 0.4876], ["Si", 0.1667, 1.0, 0.4876], ["Si", 0.3333, 0.3333, 0.4876], ["Si", 0.5, 0.6667, 0.4876], ["Si", 0.5, 0.1667, 0.4876], ["Si", 0.6667, 0.5, 0.4876], ["Si", 0.8333, 0.8333, 0.4876], ["Si", 0.6667, 1.0, 0.4876], ["Si", 0.8333, 0.3333, 0.4876], ["Si", 0.0, 0.6667, 0.4876], ["Si", 0.0, 0.1667, 0.4876], ["C", 0.1667, 0.6667, 0.4738], ["C", 0.3333, 0.0, 0.4738], ["C", 0.1667, 0.1667, 0.4738], ["C", 0.3333, 0.5, 0.4738], ["C", 0.5, 0.8333, 0.4738], ["C", 0.5, 0.3333, 0.4738], ["C", 0.6667, 0.6667, 0.4738], ["C", 0.8333, 0.0, 0.4738], ["C", 0.6667, 0.1667, 0.4738], ["C", 0.8333, 0.5, 0.4738], ["C", 0.0, 0.8333, 0.4738], ["C", 0.0, 0.3333, 0.4738], ["Si", 0.1667, 0.6667, 0.4327], ["Si", 0.3333, 0.0, 0.4327], ["Si", 0.1667, 0.1667, 0.4327], ["Si", 0.3333, 0.5, 0.4327], ["Si", 0.5, 0.8333, 0.4327], ["Si", 0.5, 0.3333, 0.4327], ["Si", 0.6667, 0.6667, 0.4327], ["Si", 0.8333, 0.0, 0.4327], ["Si", 0.6667, 0.1667, 0.4327], ["Si", 0.8333, 0.5, 0.4327], ["Si", 0.0, 0.8333, 0.4327], ["Si", 0.0, 0.3333, 0.4327], ["C", 1.0, 0.5, 0.4191], ["C", 0.1667, 0.8333, 0.4191], ["C", 0.0, 0.0, 0.4191], ["C", 0.1667, 0.3333, 0.4191], ["C", 0.3333, 0.6667, 0.4191], ["C", 0.3333, 0.1667, 0.4191], ["C", 0.5, 0.5, 0.4191], ["C", 0.6667, 0.8333, 0.4191], ["C", 0.5, 1.0, 0.4191], ["C", 0.6667, 0.3333, 0.4191], ["C", 0.8333, 0.6667, 0.4191], ["C", 0.8333, 0.1667, 0.4191], ["Si", 1.0, 0.5, 0.3778], ["Si", 0.1667, 0.8333, 0.3778], ["Si", 0.0, 0.0, 0.3778], ["Si", 0.1667, 0.3333, 0.3778], ["Si", 0.3333, 0.6667, 0.3778], ["Si", 0.3333, 0.1667, 0.3778], ["Si", 0.5, 0.5, 0.3778], ["Si", 0.6667, 0.8333, 0.3778], ["Si", 0.5, 1.0, 0.3778], ["Si", 0.6667, 0.3333, 0.3778], ["Si", 0.8333, 0.6667, 0.3778], ["Si", 0.8333, 0.1667, 0.3778], ["C", 0.1667, 0.6667, 0.3641], ["C", 0.3333, 0.0, 0.3641], ["C", 0.1667, 0.1667, 0.3641], ["C", 0.3333, 0.5, 0.3641], ["C", 0.5, 0.8333, 0.3641], ["C", 0.5, 0.3333, 0.3641], ["C", 0.6667, 0.6667, 0.3641], ["C", 0.8333, 0.0, 0.3641], ["C", 0.6667, 0.1667, 0.3641], ["C", 0.8333, 0.5, 0.3641], ["C", 0.0, 0.8333, 0.3641], ["C", 0.0, 0.3333, 0.3641], ["H", 0.1667, 0.6667, 0.3407], ["H", 0.3333, 0.0, 0.3407], ["H", 0.1667, 0.1667, 0.3407], ["H", 0.3333, 0.5, 0.3407], ["H", 0.5, 0.8333, 0.3407], ["H", 0.5, 0.3333, 0.3407], ["H", 0.6667, 0.6667, 0.3407], ["H", 0.8333, 0.0, 0.3407], ["H", 0.6667, 0.1667, 0.3407], ["H", 0.8333, 0.5, 0.3407], ["H", 0.0, 0.8333, 0.3407], ["H", 0.0, 0.3333, 0.3407], ["Si", 0.0017, 0.5038, 0.998], ["Si", 0.1675, 0.8384, 0.0001], ["Si", 0.9994, 0.0052, 0.9996], ["Si", 0.1636, 0.3344, 0.9989], ["Si", 0.3347, 0.6683, 0.0005], ["Si", 0.3308, 0.1735, 0.9993], ["Si", 0.5048, 0.5048, 0.0013], ["Si", 0.6679, 0.838, 0.0019], ["Si", 0.4991, 0.9992, 0.9998], ["Si", 0.6641, 0.3324, 0.9984], ["Si", 0.8394, 0.6698, 0.0018], ["Si", 0.8275, 0.1665, 0.0002], ["C", 0.1672, 0.6693, 0.0131], ["C", 0.3337, 0.005, 0.0127], ["C", 0.1649, 0.1702, 0.0136], ["C", 0.3339, 0.5007, 0.0129], ["C", 0.4995, 0.8339, 0.0141], ["C", 0.5006, 0.3362, 0.0133], ["C", 0.6709, 0.6708, 0.0145], ["C", 0.8334, 0.0032, 0.0141], ["C", 0.6626, 0.1672, 0.0137], ["C", 0.834, 0.4993, 0.0125], ["C", 0.0025, 0.8387, 0.0137], ["C", 0.9982, 0.3362, 0.0124], ["Si", 0.1664, 0.6668, 0.0548], ["Si", 0.3334, 0.0011, 0.0545], ["Si", 0.1663, 0.1674, 0.0548], ["Si", 0.3331, 0.4997, 0.0548], ["Si", 0.4998, 0.8336, 0.0553], ["Si", 0.5001, 0.3334, 0.0548], ["Si", 0.6675, 0.6673, 0.0555], ["Si", 0.8336, 0.0007, 0.0552], ["Si", 0.6657, 0.1669, 0.0548], ["Si", 0.8335, 0.4992, 0.0545], ["Si", 0.0007, 0.8346, 0.0551], ["Si", 0.9997, 0.3341, 0.0544], ["C", 0.1667, 0.5, 0.0685], ["C", 0.3333, 0.8333, 0.0685], ["C", 0.1667, 1.0, 0.0685], ["C", 0.3333, 0.3333, 0.0685], ["C", 0.5, 0.6667, 0.0685], ["C", 0.5, 0.1667, 0.0685], ["C", 0.6667, 0.5, 0.0685], ["C", 0.8333, 0.8333, 0.0685], ["C", 0.6667, 1.0, 0.0685], ["C", 0.8333, 0.3333, 0.0685], ["C", 0.0, 0.6667, 0.0685], ["C", 0.0, 0.1667, 0.0685], ["Si", 0.1667, 0.5, 0.1098], ["Si", 0.3333, 0.8333, 0.1098], ["Si", 0.1667, 1.0, 0.1098], ["Si", 0.3333, 0.3333, 0.1098], ["Si", 0.5, 0.6667, 0.1098], ["Si", 0.5, 0.1667, 0.1098], ["Si", 0.6667, 0.5, 0.1098], ["Si", 0.8333, 0.8333, 0.1098], ["Si", 0.6667, 1.0, 0.1098], ["Si", 0.8333, 0.3333, 0.1098], ["Si", 0.0, 0.6667, 0.1098], ["Si", 0.0, 0.1667, 0.1098], ["C", 0.1667, 0.6667, 0.1235], ["C", 0.3333, 0.0, 0.1235], ["C", 0.1667, 0.1667, 0.1235], ["C", 0.3333, 0.5, 0.1235], ["C", 0.5, 0.8333, 0.1235], ["C", 0.5, 0.3333, 0.1235], ["C", 0.6667, 0.6667, 0.1235], ["C", 0.8333, 0.0, 0.1235], ["C", 0.6667, 0.1667, 0.1235], ["C", 0.8333, 0.5, 0.1235], ["C", 0.0, 0.8333, 0.1235], ["C", 0.0, 0.3333, 0.1235], ["Si", 0.1667, 0.6667, 0.1647], ["Si", 0.3333, 0.0, 0.1647], ["Si", 0.1667, 0.1667, 0.1647], ["Si", 0.3333, 0.5, 0.1647], ["Si", 0.5, 0.8333, 0.1647], ["Si", 0.5, 0.3333, 0.1647], ["Si", 0.6667, 0.6667, 0.1647], ["Si", 0.8333, 0.0, 0.1647], ["Si", 0.6667, 0.1667, 0.1647], ["Si", 0.8333, 0.5, 0.1647], ["Si", 0.0, 0.8333, 0.1647], ["Si", 0.0, 0.3333, 0.1647], ["C", 1.0, 0.5, 0.1783], ["C", 0.1667, 0.8333, 0.1783], ["C", 0.0, 0.0, 0.1783], ["C", 0.1667, 0.3333, 0.1783], ["C", 0.3333, 0.6667, 0.1783], ["C", 0.3333, 0.1667, 0.1783], ["C", 0.5, 0.5, 0.1783], ["C", 0.6667, 0.8333, 0.1783], ["C", 0.5, 1.0, 0.1783], ["C", 0.6667, 0.3333, 0.1783], ["C", 0.8333, 0.6667, 0.1783], ["C", 0.8333, 0.1667, 0.1783], ["Si", 1.0, 0.5, 0.2195], ["Si", 0.1667, 0.8333, 0.2195], ["Si", 0.0, 0.0, 0.2195], ["Si", 0.1667, 0.3333, 0.2195], ["Si", 0.3333, 0.6667, 0.2195], ["Si", 0.3333, 0.1667, 0.2195], ["Si", 0.5, 0.5, 0.2195], ["Si", 0.6667, 0.8333, 0.2195], ["Si", 0.5, 1.0, 0.2195], ["Si", 0.6667, 0.3333, 0.2195], ["Si", 0.8333, 0.6667, 0.2195], ["Si", 0.8333, 0.1667, 0.2195], ["C", 0.1667, 0.6667, 0.2333], ["C", 0.3333, 0.0, 0.2333], ["C", 0.1667, 0.1667, 0.2333], ["C", 0.3333, 0.5, 0.2333], ["C", 0.5, 0.8333, 0.2333], ["C", 0.5, 0.3333, 0.2333], ["C", 0.6667, 0.6667, 0.2333], ["C", 0.8333, 0.0, 0.2333], ["C", 0.6667, 0.1667, 0.2333], ["C", 0.8333, 0.5, 0.2333], ["C", 0.0, 0.8333, 0.2333], ["C", 0.0, 0.3333, 0.2333], ["H", 0.1667, 0.6667, 0.2566], ["H", 0.3333, 0.0, 0.2566], ["H", 0.1667, 0.1667, 0.2566], ["H", 0.3333, 0.5, 0.2566], ["H", 0.5, 0.8333, 0.2566], ["H", 0.5, 0.3333, 0.2566], ["H", 0.6667, 0.6667, 0.2566], ["H", 0.8333, 0.0, 0.2566], ["H", 0.6667, 0.1667, 0.2566], ["H", 0.8333, 0.5, 0.2566], ["H", 0.0, 0.8333, 0.2566], ["H", 0.0, 0.3333, 0.2566], ["La", 0.4556, 0.1295, 0.9323], ["O", 0.1759, 0.3125, 0.8878], ["O", 0.6718, 0.0813, 0.7817], ["La", 0.9555, 0.2227, 0.9284], ["La", 0.6586, 0.0713, 0.7302], ["O", 0.4138, 0.0124, 0.7421], ["La", 0.3458, 0.4062, 0.9287], ["O", 0.6059, 0.8807, 0.7003], ["La", 0.0963, 0.9451, 0.7944], ["La", 0.3893, 0.226, 0.7252], ["O", 0.1593, 0.3366, 0.9631], ["O", 0.7991, 0.7573, 0.6941], ["O", 0.4862, 0.4956, 0.6332], ["O", 0.4351, 0.7793, 0.8308], ["N", 0.2869, 0.0328, 0.828], ["O", 0.4949, 0.9832, 0.9642], ["O", 0.1349, 0.6996, 0.7505], ["La", 0.5377, 0.1748, 0.8], ["O", 0.7762, 0.9419, 0.7501], ["La", 0.1924, 0.5288, 0.7231], ["O", 0.2504, 0.0393, 0.8985], ["O", 0.3741, 0.5444, 0.6865], ["O", 0.9784, 0.0764, 0.8016], ["O", 0.6182, 0.6584, 0.7825], ["Al", 0.4979, 0.1717, 0.6496], ["O", 0.1617, 0.1423, 0.6878], ["O", 0.8044, 0.8577, 0.8435], ["O", 0.2499, 0.7457, 0.9139], ["O", 0.8056, 0.2935, 0.8992], ["La", 0.7749, 0.4752, 0.9204], ["La", 0.6082, 0.7035, 0.7321], ["O", 0.1873, 0.3265, 0.635], ["O", 0.5293, 0.5283, 0.9651], ["O", 0.8041, 0.5721, 0.8739], ["O", 0.8675, 0.5265, 0.6934], ["O", 0.645, 0.8293, 0.6331], ["O", 0.8111, 0.1555, 0.9653], ["La", 0.8496, 0.3256, 0.6684], ["Al", 0.6895, 0.6854, 0.9533], ["O", 0.9429, 0.3841, 0.7427], ["La", 0.2396, 0.7007, 0.796], ["O", 0.9213, 0.0221, 0.9032], ["La", 0.6835, 0.8811, 0.8021], ["La", 0.9706, 0.094, 0.8548], ["O", 0.1638, 0.8302, 0.9638], ["N", 0.1508, 0.4595, 0.8106], ["La", 0.9408, 0.275, 0.7874], ["La", 0.5129, 0.8319, 0.9257], ["O", 0.7363, 0.7038, 0.9172], ["La", 0.8981, 0.5223, 0.8346], ["Al", 0.1818, 0.1614, 0.6506], ["N", 0.3152, 0.6439, 0.6332], ["La", 0.8173, 0.9497, 0.6669], ["O", 0.7843, 0.3871, 0.792], ["La", 0.6473, 0.6556, 0.8682], ["Al", 0.1824, 0.6853, 0.9488], ["La", 0.0329, 0.7232, 0.6645], ["La", 0.016, 0.0938, 0.7296], ["Al", 0.689, 0.1746, 0.8714], ["O", 0.1359, 0.6642, 0.8498], ["O", 0.9982, 0.0112, 0.964], ["O", 0.665, 0.8265, 0.9656], ["O", 0.555, 0.2037, 0.686], ["O", 0.193, 0.3152, 0.7468], ["O", 0.984, 0.6955, 0.7986], ["O", 0.839, 0.6743, 0.9655], ["O", 0.3282, 0.669, 0.9641], ["O", 0.1437, 0.9691, 0.7422], ["La", 0.4265, 0.8233, 0.6672], ["O", 0.6553, 0.3261, 0.6334], ["O", 0.8716, 0.1494, 0.6981], ["La", 0.2578, 0.5309, 0.8594], ["O", 0.5181, 0.3525, 0.9074], ["O", 0.4437, 0.6216, 0.8997], ["O", 0.822, 0.6752, 0.6335], ["O", 0.8308, 0.1527, 0.6335], ["La", 0.3764, 0.24, 0.862], ["La", 0.3757, 0.4536, 0.7877], ["N", 0.3361, 0.1618, 0.6349], ["O", 0.0228, 0.0143, 0.6333], ["O", 0.5002, 0.021, 0.6325], ["O", 0.5952, 0.2436, 0.8509], ["N", 0.2299, 0.7896, 0.6953], ["O", 0.4302, 0.4608, 0.8412], ["O", 0.0188, 0.5253, 0.9611], ["O", 0.328, 0.188, 0.9637], ["Al", 0.3354, 0.503, 0.6495], ["O", 0.8031, 0.1569, 0.8454], ["La", 0.0231, 0.9035, 0.9251], ["La", 0.3103, 0.8853, 0.8649], ["La", 0.8671, 0.5457, 0.7509], ["O", 0.4251, 0.2712, 0.7742], ["O", 0.3677, 0.6373, 0.7571], ["O", 0.6568, 0.3271, 0.9627], ["Al", 0.2347, 0.8693, 0.7308], ["La", 0.6572, 0.5258, 0.674], ["N", 0.9931, 0.5131, 0.6375], ["O", 0.5867, 0.4677, 0.7232], ["O", 0.5518, 0.0207, 0.8919]]}, "structure_after_r2scan": {"lattice_angstrom": [[9.228, 5.328, 0.0], [-9.228, 5.328, 0.0], [0.0, 0.0, 45.877]], "sites_fractional": [["Si", 0.9964, 0.4991, 0.6014], ["Si", 0.1672, 0.8312, 0.5889], ["Si", 0.0036, 0.0018, 0.5974], ["Si", 0.1677, 0.3319, 0.5976], ["Si", 0.3303, 0.6616, 0.5974], ["Si", 0.3349, 0.166, 0.5977], ["Si", 0.4987, 0.4975, 0.5969], ["Si", 0.6592, 0.8282, 0.5974], ["Si", 0.5012, 0.9985, 0.5962], ["Si", 0.6673, 0.3325, 0.5972], ["Si", 0.8268, 0.663, 0.5986], ["Si", 0.8325, 0.1614, 0.5983], ["C", 0.1635, 0.6628, 0.5836], ["C", 0.3342, 0.9997, 0.5827], ["C", 0.1679, 0.1662, 0.5836], ["C", 0.3321, 0.4961, 0.5829], ["C", 0.4964, 0.8314, 0.5831], ["C", 0.5006, 0.3318, 0.5835], ["C", 0.6639, 0.6646, 0.5835], ["C", 0.833, 0.9952, 0.5843], ["C", 0.6679, 0.1658, 0.5836], ["C", 0.8321, 0.4995, 0.5845], ["C", 0.9983, 0.8316, 0.5845], ["C", 0.0002, 0.3324, 0.5855], ["Si", 0.1659, 0.6651, 0.5419], ["Si", 0.3342, 0.0005, 0.5414], ["Si", 0.167, 0.1675, 0.5425], ["Si", 0.3332, 0.4991, 0.5424], ["Si", 0.4996, 0.8329, 0.5424], ["Si", 0.5001, 0.3335, 0.5426], ["Si", 0.6657, 0.6656, 0.5427], ["Si", 0.8334, 0.9994, 0.543], ["Si", 0.6676, 0.1667, 0.5426], ["Si", 0.8326, 0.4993, 0.5433], ["Si", 0.9987, 0.8327, 0.5419], ["Si", 0.9999, 0.3334, 0.5436], ["C", 0.1667, 0.5, 0.5289], ["C", 0.3333, 0.8333, 0.5289], ["C", 0.1667, 1.0, 0.5289], ["C", 0.3333, 0.3333, 0.5289], ["C", 0.5, 0.6667, 0.5289], ["C", 0.5, 0.1667, 0.5289], ["C", 0.6667, 0.5, 0.5289], ["C", 0.8333, 0.8333, 0.5289], ["C", 0.6667, 1.0, 0.5289], ["C", 0.8333, 0.3333, 0.5289], ["C", 0.0, 0.6667, 0.5289], ["C", 0.0, 0.1667, 0.5289], ["Si", 0.1667, 0.5, 0.4876], ["Si", 0.3333, 0.8333, 0.4876], ["Si", 0.1667, 1.0, 0.4876], ["Si", 0.3333, 0.3333, 0.4876], ["Si", 0.5, 0.6667, 0.4876], ["Si", 0.5, 0.1667, 0.4876], ["Si", 0.6667, 0.5, 0.4876], ["Si", 0.8333, 0.8333, 0.4876], ["Si", 0.6667, 1.0, 0.4876], ["Si", 0.8333, 0.3333, 0.4876], ["Si", 0.0, 0.6667, 0.4876], ["Si", 0.0, 0.1667, 0.4876], ["C", 0.1667, 0.6667, 0.4738], ["C", 0.3333, 0.0, 0.4738], ["C", 0.1667, 0.1667, 0.4738], ["C", 0.3333, 0.5, 0.4738], ["C", 0.5, 0.8333, 0.4738], ["C", 0.5, 0.3333, 0.4738], ["C", 0.6667, 0.6667, 0.4738], ["C", 0.8333, 0.0, 0.4738], ["C", 0.6667, 0.1667, 0.4738], ["C", 0.8333, 0.5, 0.4738], ["C", 0.0, 0.8333, 0.4738], ["C", 0.0, 0.3333, 0.4738], ["Si", 0.1667, 0.6667, 0.4327], ["Si", 0.3333, 0.0, 0.4327], ["Si", 0.1667, 0.1667, 0.4327], ["Si", 0.3333, 0.5, 0.4327], ["Si", 0.5, 0.8333, 0.4327], ["Si", 0.5, 0.3333, 0.4327], ["Si", 0.6667, 0.6667, 0.4327], ["Si", 0.8333, 0.0, 0.4327], ["Si", 0.6667, 0.1667, 0.4327], ["Si", 0.8333, 0.5, 0.4327], ["Si", 0.0, 0.8333, 0.4327], ["Si", 0.0, 0.3333, 0.4327], ["C", 1.0, 0.5, 0.4191], ["C", 0.1667, 0.8333, 0.4191], ["C", 0.0, 0.0, 0.4191], ["C", 0.1667, 0.3333, 0.4191], ["C", 0.3333, 0.6667, 0.4191], ["C", 0.3333, 0.1667, 0.4191], ["C", 0.5, 0.5, 0.4191], ["C", 0.6667, 0.8333, 0.4191], ["C", 0.5, 1.0, 0.4191], ["C", 0.6667, 0.3333, 0.4191], ["C", 0.8333, 0.6667, 0.4191], ["C", 0.8333, 0.1667, 0.4191], ["Si", 1.0, 0.5, 0.3778], ["Si", 0.1667, 0.8333, 0.3778], ["Si", 0.0, 0.0, 0.3778], ["Si", 0.1667, 0.3333, 0.3778], ["Si", 0.3333, 0.6667, 0.3778], ["Si", 0.3333, 0.1667, 0.3778], ["Si", 0.5, 0.5, 0.3778], ["Si", 0.6667, 0.8333, 0.3778], ["Si", 0.5, 1.0, 0.3778], ["Si", 0.6667, 0.3333, 0.3778], ["Si", 0.8333, 0.6667, 0.3778], ["Si", 0.8333, 0.1667, 0.3778], ["C", 0.1667, 0.6667, 0.3641], ["C", 0.3333, 0.0, 0.3641], ["C", 0.1667, 0.1667, 0.3641], ["C", 0.3333, 0.5, 0.3641], ["C", 0.5, 0.8333, 0.3641], ["C", 0.5, 0.3333, 0.3641], ["C", 0.6667, 0.6667, 0.3641], ["C", 0.8333, 0.0, 0.3641], ["C", 0.6667, 0.1667, 0.3641], ["C", 0.8333, 0.5, 0.3641], ["C", 0.0, 0.8333, 0.3641], ["C", 0.0, 0.3333, 0.3641], ["H", 0.1667, 0.6667, 0.3407], ["H", 0.3333, 0.0, 0.3407], ["H", 0.1667, 0.1667, 0.3407], ["H", 0.3333, 0.5, 0.3407], ["H", 0.5, 0.8333, 0.3407], ["H", 0.5, 0.3333, 0.3407], ["H", 0.6667, 0.6667, 0.3407], ["H", 0.8333, 0.0, 0.3407], ["H", 0.6667, 0.1667, 0.3407], ["H", 0.8333, 0.5, 0.3407], ["H", 0.0, 0.8333, 0.3407], ["H", 0.0, 0.3333, 0.3407], ["Si", 0.0005, 0.5013, 0.9989], ["Si", 0.1669, 0.8342, 0.0025], ["Si", 0.0009, 0.0049, 0.9996], ["Si", 0.1653, 0.3322, 0.9981], ["Si", 0.3337, 0.666, 0.0008], ["Si", 0.3336, 0.1679, 0.9979], ["Si", 0.5032, 0.5032, 0.0025], ["Si", 0.668, 0.8385, 0.0022], ["Si", 0.4975, 0.9963, 0.9996], ["Si", 0.6684, 0.3372, 0.9993], ["Si", 0.8392, 0.6696, 0.0014], ["Si", 0.828, 0.1663, 0.9995], ["C", 0.167, 0.6657, 0.0143], ["C", 0.3341, 0.0023, 0.0134], ["C", 0.1687, 0.1692, 0.013], ["C", 0.3324, 0.4991, 0.0133], ["C", 0.4989, 0.8324, 0.0143], ["C", 0.5001, 0.3339, 0.0133], ["C", 0.6712, 0.6708, 0.0148], ["C", 0.8343, 0.0035, 0.0141], ["C", 0.663, 0.1671, 0.0133], ["C", 0.8359, 0.5016, 0.0135], ["C", 0.0013, 0.8373, 0.0142], ["C", 0.9993, 0.334, 0.0122], ["Si", 0.1666, 0.6658, 0.0551], ["Si", 0.3339, 0.0012, 0.0546], ["Si", 0.1673, 0.1673, 0.0543], ["Si", 0.3323, 0.4992, 0.0548], ["Si", 0.4995, 0.8332, 0.0552], ["Si", 0.4994, 0.3324, 0.0546], ["Si", 0.6679, 0.6676, 0.0555], ["Si", 0.8339, 0.001, 0.0549], ["Si", 0.6657, 0.1666, 0.0545], ["Si", 0.834, 0.4999, 0.0548], ["Si", 0.0, 0.8344, 0.0551], ["Si", 0.9999, 0.3335, 0.0541], ["C", 0.1667, 0.5, 0.0685], ["C", 0.3333, 0.8333, 0.0685], ["C", 0.1667, 1.0, 0.0685], ["C", 0.3333, 0.3333, 0.0685], ["C", 0.5, 0.6667, 0.0685], ["C", 0.5, 0.1667, 0.0685], ["C", 0.6667, 0.5, 0.0685], ["C", 0.8333, 0.8333, 0.0685], ["C", 0.6667, 1.0, 0.0685], ["C", 0.8333, 0.3333, 0.0685], ["C", 0.0, 0.6667, 0.0685], ["C", 0.0, 0.1667, 0.0685], ["Si", 0.1667, 0.5, 0.1098], ["Si", 0.3333, 0.8333, 0.1098], ["Si", 0.1667, 1.0, 0.1098], ["Si", 0.3333, 0.3333, 0.1098], ["Si", 0.5, 0.6667, 0.1098], ["Si", 0.5, 0.1667, 0.1098], ["Si", 0.6667, 0.5, 0.1098], ["Si", 0.8333, 0.8333, 0.1098], ["Si", 0.6667, 1.0, 0.1098], ["Si", 0.8333, 0.3333, 0.1098], ["Si", 0.0, 0.6667, 0.1098], ["Si", 0.0, 0.1667, 0.1098], ["C", 0.1667, 0.6667, 0.1235], ["C", 0.3333, 0.0, 0.1235], ["C", 0.1667, 0.1667, 0.1235], ["C", 0.3333, 0.5, 0.1235], ["C", 0.5, 0.8333, 0.1235], ["C", 0.5, 0.3333, 0.1235], ["C", 0.6667, 0.6667, 0.1235], ["C", 0.8333, 0.0, 0.1235], ["C", 0.6667, 0.1667, 0.1235], ["C", 0.8333, 0.5, 0.1235], ["C", 0.0, 0.8333, 0.1235], ["C", 0.0, 0.3333, 0.1235], ["Si", 0.1667, 0.6667, 0.1647], ["Si", 0.3333, 0.0, 0.1647], ["Si", 0.1667, 0.1667, 0.1647], ["Si", 0.3333, 0.5, 0.1647], ["Si", 0.5, 0.8333, 0.1647], ["Si", 0.5, 0.3333, 0.1647], ["Si", 0.6667, 0.6667, 0.1647], ["Si", 0.8333, 0.0, 0.1647], ["Si", 0.6667, 0.1667, 0.1647], ["Si", 0.8333, 0.5, 0.1647], ["Si", 0.0, 0.8333, 0.1647], ["Si", 0.0, 0.3333, 0.1647], ["C", 1.0, 0.5, 0.1783], ["C", 0.1667, 0.8333, 0.1783], ["C", 0.0, 0.0, 0.1783], ["C", 0.1667, 0.3333, 0.1783], ["C", 0.3333, 0.6667, 0.1783], ["C", 0.3333, 0.1667, 0.1783], ["C", 0.5, 0.5, 0.1783], ["C", 0.6667, 0.8333, 0.1783], ["C", 0.5, 1.0, 0.1783], ["C", 0.6667, 0.3333, 0.1783], ["C", 0.8333, 0.6667, 0.1783], ["C", 0.8333, 0.1667, 0.1783], ["Si", 1.0, 0.5, 0.2195], ["Si", 0.1667, 0.8333, 0.2195], ["Si", 0.0, 0.0, 0.2195], ["Si", 0.1667, 0.3333, 0.2195], ["Si", 0.3333, 0.6667, 0.2195], ["Si", 0.3333, 0.1667, 0.2195], ["Si", 0.5, 0.5, 0.2195], ["Si", 0.6667, 0.8333, 0.2195], ["Si", 0.5, 1.0, 0.2195], ["Si", 0.6667, 0.3333, 0.2195], ["Si", 0.8333, 0.6667, 0.2195], ["Si", 0.8333, 0.1667, 0.2195], ["C", 0.1667, 0.6667, 0.2333], ["C", 0.3333, 0.0, 0.2333], ["C", 0.1667, 0.1667, 0.2333], ["C", 0.3333, 0.5, 0.2333], ["C", 0.5, 0.8333, 0.2333], ["C", 0.5, 0.3333, 0.2333], ["C", 0.6667, 0.6667, 0.2333], ["C", 0.8333, 0.0, 0.2333], ["C", 0.6667, 0.1667, 0.2333], ["C", 0.8333, 0.5, 0.2333], ["C", 0.0, 0.8333, 0.2333], ["C", 0.0, 0.3333, 0.2333], ["H", 0.1667, 0.6667, 0.2566], ["H", 0.3333, 0.0, 0.2566], ["H", 0.1667, 0.1667, 0.2566], ["H", 0.3333, 0.5, 0.2566], ["H", 0.5, 0.8333, 0.2566], ["H", 0.5, 0.3333, 0.2566], ["H", 0.6667, 0.6667, 0.2566], ["H", 0.8333, 0.0, 0.2566], ["H", 0.6667, 0.1667, 0.2566], ["H", 0.8333, 0.5, 0.2566], ["H", 0.0, 0.8333, 0.2566], ["H", 0.0, 0.3333, 0.2566], ["La", 0.544, 0.1592, 0.9315], ["O", 0.201, 0.2688, 0.8913], ["O", 0.7063, 0.0914, 0.7802], ["La", 0.9587, 0.1732, 0.9295], ["La", 0.6732, 0.0656, 0.7294], ["O", 0.4176, 0.9767, 0.7411], ["La", 0.3675, 0.4067, 0.9283], ["O", 0.6096, 0.8711, 0.6989], ["La", 0.1401, 0.9734, 0.792], ["La", 0.3892, 0.1923, 0.725], ["O", 0.1655, 0.331, 0.9621], ["O", 0.7938, 0.7374, 0.6932], ["O", 0.4874, 0.4933, 0.6328], ["O", 0.4708, 0.8789, 0.8174], ["N", 0.2701, 0.0179, 0.835], ["O", 0.4887, 0.9758, 0.9642], ["O", 0.1373, 0.6733, 0.7497], ["La", 0.5479, 0.1379, 0.803], ["O", 0.7791, 0.9254, 0.7476], ["La", 0.188, 0.5044, 0.7225], ["O", 0.3375, 0.0518, 0.9003], ["O", 0.377, 0.5381, 0.6858], ["O", 0.9751, 0.0506, 0.8027], ["O", 0.6185, 0.6407, 0.7812], ["Al", 0.4982, 0.1624, 0.649], ["O", 0.1827, 0.1485, 0.6881], ["O", 0.7603, 0.8399, 0.8452], ["O", 0.2091, 0.7422, 0.9149], ["O", 0.7962, 0.2917, 0.9059], ["La", 0.809, 0.5031, 0.921], ["La", 0.602, 0.6856, 0.7308], ["O", 0.189, 0.3246, 0.635], ["O", 0.5255, 0.5281, 0.9671], ["O", 0.8195, 0.5893, 0.8744], ["O", 0.8606, 0.5112, 0.6942], ["O", 0.6393, 0.8236, 0.6324], ["O", 0.8124, 0.1584, 0.9644], ["La", 0.8523, 0.3141, 0.6687], ["Al", 0.6849, 0.6855, 0.9544], ["O", 0.9321, 0.3603, 0.7408], ["La", 0.2599, 0.6954, 0.7942], ["O", 0.9594, 0.9817, 0.9048], ["La", 0.6986, 0.8743, 0.7986], ["La", 0.9753, 0.0345, 0.8568], ["O", 0.161, 0.8189, 0.9671], ["N", 0.1783, 0.4528, 0.8073], ["La", 0.9649, 0.2696, 0.7865], ["La", 0.5024, 0.8038, 0.9254], ["O", 0.6515, 0.675, 0.9181], ["La", 0.9224, 0.5556, 0.8333], ["Al", 0.1864, 0.1612, 0.6508], ["N", 0.3135, 0.641, 0.6331], ["La", 0.812, 0.9309, 0.6655], ["O", 0.8076, 0.3933, 0.7948], ["La", 0.6234, 0.6285, 0.8685], ["Al", 0.1733, 0.6765, 0.9499], ["La", 0.0209, 0.7064, 0.6669], ["La", 0.0163, 0.0691, 0.7278], ["Al", 0.729, 0.1721, 0.8752], ["O", 0.1689, 0.6557, 0.8464], ["O", 0.0027, 0.0129, 0.9642], ["O", 0.6657, 0.83, 0.9662], ["O", 0.5524, 0.1831, 0.6855], ["O", 0.1706, 0.2824, 0.7503], ["O", 0.0055, 0.7158, 0.7966], ["O", 0.8353, 0.6743, 0.9649], ["O", 0.3218, 0.6628, 0.9643], ["O", 0.1515, 0.9479, 0.7376], ["La", 0.4247, 0.8178, 0.6678], ["O", 0.6538, 0.3192, 0.6336], ["O", 0.8813, 0.1356, 0.6962], ["La", 0.2092, 0.4576, 0.8585], ["O", 0.5457, 0.3689, 0.9064], ["O", 0.3975, 0.6095, 0.8917], ["O", 0.8218, 0.6747, 0.6337], ["O", 0.8271, 0.1461, 0.6334], ["La", 0.3971, 0.2308, 0.8639], ["La", 0.3824, 0.4298, 0.7866], ["N", 0.338, 0.1574, 0.6347], ["O", 0.0267, 0.0148, 0.6335], ["O", 0.4951, 0.0109, 0.6319], ["O", 0.6094, 0.1991, 0.8526], ["N", 0.221, 0.7583, 0.6944], ["O", 0.4198, 0.4422, 0.8402], ["O", 0.013, 0.5217, 0.9625], ["O", 0.3369, 0.1671, 0.9618], ["Al", 0.3379, 0.5017, 0.6488], ["O", 0.8922, 0.1979, 0.8591], ["La", 0.1354, 0.9565, 0.9296], ["La", 0.3425, 0.8798, 0.8642], ["La", 0.8731, 0.5339, 0.7522], ["O", 0.397, 0.2093, 0.7767], ["O", 0.3699, 0.613, 0.7544], ["O", 0.676, 0.3503, 0.964], ["Al", 0.2364, 0.8415, 0.7296], ["La", 0.6481, 0.5059, 0.6742], ["N", 0.9876, 0.5057, 0.6378], ["O", 0.5689, 0.4405, 0.7233], ["O", 0.6048, 0.005, 0.8948]]}, "definitions": "The barrier for holes is the channel's valence edge less the insulator's, and that for electrons is the insulator's conduction edge less the channel's. By our own rule, the glass's valence edge passes over one filled level for every 20 anions, which in oxides usually puts it 0.2 to 0.7 eV under the highest, and with nitrogen can put it further. Its conduction edge passes over up to as many empty levels that are spread over fewer than ten atoms.", "run_times": ["r²SCAN and HSE06 on the channel's crystal (8 atoms): 8 s on 16 vCPUs (Intel Xeon).", "melt, quench and vibrations of the glass with PET-MAD, 6 runs (97 atoms): 1,445 to 1,793 s each on 4 vCPUs (AMD EPYC).", "r²SCAN relaxation of the glass in the DFT code, 6 runs (97 atoms): 278 to 640 s each on 16 vCPUs (AMD EPYC, Intel Xeon).", "levels of the glass in the DFT code, once with HSE06 and twice with dielectric-dependent PBE0, 6 runs (97 atoms): 256 to 972 s each on 16 vCPUs (AMD EPYC, Intel Xeon).", "melt and quench of the insulator on the channel with PET-MAD, 10 runs (267 atoms): 594 to 1,360 s each on 16 vCPUs (AMD EPYC, Intel Xeon).", "r²SCAN relaxation of the stack in the DFT code, 10 runs (363 atoms): 257 to 464 s each on 16 vCPUs (AMD EPYC, Intel Xeon)."]}